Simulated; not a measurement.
{"formula": "BaMg2Bi2", "space_group": "P-3m1", "property": "relaxed structure and formation energy", "method": {"name": "r²SCAN+rVV10", "program": "dft", "known_error": "On compounds with a large volume per atom in our tests, it missed measured formation enthalpies by 0.06 eV per atom and volumes by 1.7% on average."}, "notes": ["A learned potential took the relaxation's first steps, and DFT finished it. No distortion of lower symmetry was looked for, except any that an order of spins or orbitals brings, so the crystal may be unstable against one.", "The values with spin–orbit coupling rest on a further run, with no atom moved. All the others leave it out. In our tests on four compounds of Pb, formation energies lay 0.12 eV per atom below measured enthalpies on average without the coupling, and 0.03 below with it.", "The hull is built from a list of measured and predicted phases of these elements, in the same method. Most of those were relaxed by a learned potential and then loosely by DFT, which in a few left the potential's cell as it was.", "Without spin–orbit coupling, which lowers free atoms of Tl, Pb, Bi and Po, the cohesive energy is too high.", "The formation energy is relative to bcc Ba, hcp Mg and rhombohedral Bi.", "Our list of phases has no other structure of this formula, so none was compared.", "Its two gaps alone don't show whether spin–orbit coupling has inverted the bands.", "Without spin–orbit coupling, the gap in r²SCAN+rVV10 of a compound of Pb, Bi or Po can be far wider than the real one, as it is in PbTe and Bi₂Te₃.", "With spin–orbit coupling a gap in r²SCAN+rVV10 is usually too narrow, unless the bands are inverted, so it needn't be nearer the real one than the gap without."], "structure": {"cell": {"a": 4.864, "c": 8.247}, "sites": [["Ba", "1a", 0, 0, 0], ["Mg", "2d", "1/3", "2/3", 0.3779], ["Bi", "2d", "1/3", "2/3", 0.7355]], "relaxed_in": "r²SCAN+rVV10", "before_relaxation": {"source": "a measured one from the Crystallography Open Database", "space_group": "P-3m1", "cell": {"a": 4.86, "c": 8.22}, "sites": [["Ba", "1a", 0, 0, 0], ["Mg", "2d", "1/3", "2/3", 0.3726], ["Bi", "2d", "1/3", "2/3", 0.7359]]}}, "values": {"formation_energy_eV_per_atom": -0.792, "energy_above_hull_meV_per_atom": 0, "cohesive_energy_eV_per_atom": 2.98, "band_gap_eV": 1.05, "gap_is_direct": false, "least_direct_gap_eV": 1.11, "density_g_per_cm3": 5.93, "volume_Å3_per_atom": 33.79, "magnetic_order": "none", "formation_energy_with_spin_orbit_eV_per_atom": -0.767, "band_gap_with_spin_orbit_eV": 0.46, "least_direct_gap_with_spin_orbit_eV": 0.54, "dimensions_of_bonding": 3, "is_polar": false, "nearest_neighbours_Å": {"Mg–Bi": 2.95, "Ba–Bi": 3.56}, "neighbours": {"Ba": "6 Bi at 3.56 Å [octahedron, angles 86 to 94°]", "Mg": "4 Bi (1 at 2.95 and 3 at 2.96 Å) and 3 Mg at 3.46 Å", "Bi": "4 Mg (1 at 2.95 and 3 at 2.96 Å) and 3 Ba at 3.56 Å"}, "lowest_mixture_of_other_formulas": [{"formula": "Ba2Mg2Bi3", "space_group": "C2/m", "share_of_atoms": 0.7, "formation_energy_eV_per_atom": -0.88, "structure_is_from": "Alexandria"}, {"formula": "Mg3Bi2", "space_group": "P-3m1", "share_of_atoms": 0.25, "formation_energy_eV_per_atom": -0.31, "structure_is_from": "the Materials Project"}, {"formula": "Mg", "share_of_atoms": 0.05}], "energy_above_that_mixture_meV_per_atom": -98}, "measured": ["Measured at an unlisted temperature: a = 4.860 Å and c = 8.220 Å (Zeitschrift für Naturforschung B 32, 612, 1977; COD 7221204). The relaxed volume is 0.5% larger. In the measured cell, the relaxed fractional coordinates put every atom within 0.05 Å of its measured place.", "The measured topological class is that of a semimetal whose bands touch, a Dirac semimetal, at 4.5 to 40 K, by angle-resolved photoemission, on a single crystal (Takane et al., Scientific Reports, 2021).", "Measured: density 5.95 g/cm³ (Al2CaSi2 type, X-ray density).", "Measured: volume 33.63 Å³/atom (diffraction)."], "notes_on_the_results": {"notes": ["The relaxed crystal is itself among the listed phases, one from the Materials Project, and the Materials Project or the COD lists a sample in its space group.", "No moments survive from a start with parallel spins.", "The band gap is indirect, from Γ to M. The least direct gap lies at Γ."]}, "run_times": {"relaxation_and_ground_state": ["r²SCAN+rVV10 single point, 3 runs (5 atoms): from 5 s (288 k-points) to 25 s (75 k-points, spin-polarised) on 4 vCPUs, summing to 39 s.", "r²SCAN+rVV10 relaxation (5 atoms, 75 k-points, 4 steps): 29 s on 4 vCPUs (Intel Xeon).", "r²SCAN+rVV10 single point with band energies, 3 runs (5 atoms, 75 k-points): from 8 s (bands at 39 k-points) to 14 s (bands at 68 k-points) on 4 vCPUs, summing to 31 s.", "r²SCAN+rVV10+SOC single point with band energies (5 atoms, 48 k-points, bands at 9 k-points): 49 s on 4 vCPUs (Intel Xeon).", "r²SCAN+rVV10+SOC single point with band energies (5 atoms, 48 k-points, with a search for the band edges): 85 s on 16 vCPUs (Intel Xeon).", "Together these used 33 vCPU-minutes."]}}